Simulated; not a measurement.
{"material": "amorphous SiO₂/largely crystalline HfO₂ with an oxide layer of 50% Sn and 50% Te", "family": "dipole layers between amorphous silica and largely crystalline hafnia", "design": {"dopant": "Sn", "codopant": "Te", "share": 50}, "added_cations_1e14_per_cm2": {"Sn": 3.63, "Te": 3.63}, "method": "Learned potentials made this structure. NEP89 quenched the two films, and PET-MAD relaxed them, and then, with every mass set to 25 u, melted the middle of the stack at 5000 K, held it at 3200 K for 4.5 ps, cooled it to 1400 K in 9 ps and then to 100 K, and relaxed it. r²SCAN at 500 eV (PAW, Γ point, dipole correction) then relaxed it for up to 12 steps, towards 0.12 eV/Å. Atoms tagged 0 stayed where the potentials put them, and those tagged 2 moved as one body. The undoped stacks' and crystalline oxides' values were calculated beforehand in the DFT code, with the same PAW files. A threshold shift is the vacuum step of a blank, which is the same stack with a layer of HfO₂, less this stack's.", "check_against_measurements": "This method missed its check: for six elements, differences between mean shifts were 0.32 V off, where 0.25 was allowed and predicting no change gives 0.44. That supports a large change's direction, and not its size. The other quantities are unchecked. No measured shift was compared for Sn. No measured shift was compared for Te.", "limits": "There is no silicon channel, gate metal or fixed charge, and the layer was put at the interface by hand. The potentials have no explicit long-range electrostatics. PET-MAD's energies favour large dipoles more than r²SCAN's do, so it probably exaggerates differences between layers. The slab's free faces can set its gap. The melt's height is fixed by an assumed volume for each oxide, which the added thickness mostly repeats.", "note": "This is one small glass. Its step scatters from glass to glass by 0.6 to 1.2 V, depending on the layer, so only the mean of many is a prediction. A state's shares are as the DFT code divides it among the atoms, and another division would give other shares.", "zero_of_the_shifts": "The blank only adds HfO₂ to HfO₂, which should shift nothing, yet its vacuum step lies 0.26 ± 0.05 V from that of the stack with no layer, for an unknown cause. So the zero of these shifts is unsure by about that much, and those from the blank were mostly more negative than the measured ones.", "threshold_shift_of_all_cells_V": {"mean": -0.39, "standard_error": 0.078, "cells": 126, "mean_from_the_stack_with_no_layer": -0.134}, "r2SCAN": {"vacuum_step_hafnia_less_silica_eV": -1.694, "slab_gap_eV": 2.209, "highest_filled_state_shares": {"Si": 0.0, "O": 0.49, "Hf": 0.04, "Sn": 0.45, "Te": 0.01}, "lowest_empty_state_shares": {"Si": 0.0, "O": 0.62, "Hf": 0.17, "Sn": 0.02, "Te": 0.19}, "threshold_shift_V": 0.301, "largest_force_left_eV_per_angstrom": 0.32, "dopants": {"Sn": {"effective_coordination_number": 4.7, "oxygen_bond_angstrom": 2.084, "share_of_its_oxygens_on_Si": 0.06, "share_of_its_oxygens_on_Hf": 0.83}, "Te": {"effective_coordination_number": 3.85, "oxygen_bond_angstrom": 1.926, "share_of_its_oxygens_on_Si": 0.19, "share_of_its_oxygens_on_Hf": 0.69}}, "Si_O_Si_bridges": 46, "oxygens_on_one_Si": 4, "O_O_bonds": 0}, "structure_from_the_learned_potentials": {"cell_angstrom": [10.5, 10.5, 30.0], "elements": "Si O O O O O O O O O Si Si O Si O O O O O Si O O Si Si Si O O Si O O O O O Si Si Si Si O O O Si O Si O O Si O Si O O O O O O O Si Si O O Si O Si Si O O Si O O O O O Si Hf Hf O Hf Hf O O O Hf O Hf O O O O O O O O O O O Hf Hf O O O O O O O O O O O Hf O O O Hf O Hf Hf O Hf O O Hf O Hf Hf O O Hf O O Hf O O Hf Hf O Hf O O O Hf O Hf O O Hf Sn Te O O O O O O Sn O O Sn O Sn O O O Te O O Te O O Te", "tags": "010010000000111110100001100110100011110101010110101010110010011000011110111212122212222222211122112221121221121212111212122211122111212111121221111111111111111111111111", "positions_angstrom": [[1.001, 0.464, 6.435], [0.848, 9.452, 10.17], [0.733, 9.462, 5.808], [10.414, 1.648, 6.093], [2.942, 9.533, 11.965], [9.079, 9.995, 8.772], [3.467, 5.588, 7.647], [7.79, 6.24, 5.447], [2.524, 7.428, 5.822], [0.857, 7.606, 7.76], [3.625, 1.691, 6.898], [9.263, 5.832, 6.03], [7.754, 0.576, 12.539], [4.4, 9.629, 11.318], [9.425, 2.45, 12.419], [1.427, 1.665, 15.511], [5.67, 4.877, 11.414], [1.061, 4.887, 7.996], [2.004, 4.202, 14.796], [0.24, 6.236, 8.39], [2.949, 3.075, 7.385], [9.174, 3.035, 8.126], [0.988, 7.881, 6.157], [6.735, 5.775, 10.636], [2.594, 3.884, 11.372], [4.939, 6.402, 5.499], [7.831, 2.153, 6.069], [0.239, 1.729, 11.742], [0.261, 6.321, 10.055], [4.55, 7.909, 7.579], [4.764, 0.702, 10.875], [6.599, 3.22, 8.126], [0.977, 0.293, 8.041], [2.572, 4.368, 8.259], [7.85, 2.13, 12.017], [0.023, 0.027, 9.288], [0.843, 6.364, 11.596], [7.567, 9.096, 10.638], [10.41, 6.859, 5.437], [5.471, 8.777, 12.196], [3.802, 6.824, 6.614], [7.747, 2.381, 10.409], [9.294, 2.764, 6.503], [7.807, 4.87, 9.81], [5.089, 1.95, 6.231], [7.017, 8.292, 11.912], [2.871, 3.929, 9.779], [7.906, 3.385, 9.104], [1.404, 2.846, 11.747], [3.947, 0.714, 8.132], [6.626, 2.934, 12.802], [9.305, 6.053, 7.654], [10.374, 1.358, 10.203], [6.349, 5.993, 7.609], [2.214, 5.454, 11.706], [5.314, 3.942, 12.664], [7.565, 9.588, 9.103], [6.233, 4.165, 5.672], [2.306, 3.625, 18.808], [6.339, 5.727, 6.002], [6.504, 0.295, 8.877], [4.932, 0.21, 9.284], [1.342, 9.425, 11.702], [2.498, 0.951, 5.987], [7.126, 8.416, 8.084], [6.422, 2.822, 6.54], [9.533, 4.225, 5.777], [7.434, 6.734, 11.746], [5.827, 6.857, 9.838], [3.869, 3.335, 12.215], [4.51, 9.172, 9.74], [5.906, 7.376, 8.314], [1.665, 7.714, 20.46], [8.829, 2.921, 20.391], [10.294, 6.914, 20.268], [8.793, 7.094, 24.134], [5.319, 2.801, 20.487], [1.789, 8.348, 22.55], [8.718, 4.369, 18.971], [1.792, 0.373, 22.745], [3.542, 9.76, 23.034], [5.292, 8.348, 22.552], [8.653, 8.105, 20.412], [0.045, 5.944, 24.558], [3.542, 3.137, 24.505], [8.792, 5.621, 22.748], [0.042, 8.384, 24.507], [5.29, 3.097, 22.548], [7.038, 3.136, 24.504], [7.041, 8.386, 24.509], [3.543, 0.697, 24.558], [10.248, 9.516, 20.896], [1.722, 1.11, 18.248], [8.905, 1.396, 19.023], [3.542, 4.509, 23.033], [0.042, 9.759, 23.036], [6.979, 6.946, 20.744], [3.203, 1.73, 20.591], [0.043, 3.136, 24.503], [7.041, 0.697, 24.563], [1.792, 3.099, 22.549], [6.998, 9.523, 20.804], [0.365, 1.782, 20.506], [3.543, 5.946, 24.561], [5.368, 4.144, 19.003], [8.791, 8.348, 22.552], [5.294, 0.372, 22.744], [10.272, 5.738, 18.365], [3.302, 9.632, 17.19], [5.291, 5.623, 22.745], [9.45, 9.634, 15.073], [7.042, 9.759, 23.038], [5.319, 6.667, 18.684], [1.794, 7.093, 24.132], [7.047, 0.37, 19.168], [6.727, 0.966, 17.168], [2.042, 3.199, 16.751], [8.791, 0.372, 22.749], [10.151, 6.873, 16.675], [5.293, 1.844, 24.132], [3.414, 4.873, 16.917], [8.792, 1.844, 24.133], [5.292, 7.094, 24.134], [7.04, 5.947, 24.558], [3.839, 9.576, 20.869], [5.271, 8.097, 20.394], [7.161, 8.677, 16.222], [0.043, 0.696, 24.559], [1.793, 1.846, 24.132], [5.362, 9.314, 18.671], [8.656, 9.403, 18.752], [3.482, 0.084, 19.154], [7.041, 4.51, 23.033], [5.168, 1.24, 19.251], [0.043, 4.509, 23.033], [3.395, 4.266, 20.888], [7.108, 1.784, 20.645], [0.425, 4.318, 17.068], [3.626, 5.436, 18.956], [1.795, 5.624, 22.742], [0.033, 0.107, 19.216], [3.538, 8.387, 24.504], [8.791, 3.098, 22.55], [5.178, 8.802, 16.617], [6.968, 5.51, 19.278], [0.462, 5.46, 14.692], [1.746, 6.308, 18.849], [10.452, 5.655, 12.798], [5.05, 10.383, 15.304], [0.135, 9.693, 17.314], [5.036, 4.694, 14.088], [1.877, 6.737, 14.712], [9.022, 8.484, 16.882], [1.772, 9.332, 19.399], [3.561, 6.929, 20.502], [3.613, 5.674, 15.087], [4.548, 7.299, 15.633], [1.699, 0.032, 16.472], [0.305, 4.241, 20.794], [0.98, 7.899, 12.135], [3.905, 1.987, 16.85], [1.822, 3.031, 20.545], [7.792, 8.564, 13.325], [8.372, 6.878, 18.518], [7.802, 10.156, 14.334], [7.057, 4.21, 20.918], [0.676, 0.266, 12.413], [5.482, 1.637, 15.92]]}, "structure_after_r2SCAN": {"cell_angstrom": [10.5, 10.5, 30.0], "elements": "Si O O O O O O O O O Si Si O Si O O O O O Si O O Si Si Si O O Si O O O O O Si Si Si Si O O O Si O Si O O Si O Si O O O O O O O Si Si O O Si O Si Si O O Si O O O O O Si Hf Hf O Hf Hf O O O Hf O Hf O O O O O O O O O O O Hf Hf O O O O O O O O O O O Hf O O O Hf O Hf Hf O Hf O O Hf O Hf Hf O O Hf O O Hf O O Hf Hf O Hf O O O Hf O Hf O O Hf Sn Te O O O O O O Sn O O Sn O Sn O O O Te O O Te O O Te", "tags": "010010000000111110100001100110100011110101010110101010110010011000011110111212122212222222211122112221121221121212111212122211122111212111121221111111111111111111111111", "positions_angstrom": [[1.001, 0.464, 6.435], [0.841, 9.456, 10.161], [0.733, 9.462, 5.808], [10.414, 1.648, 6.093], [2.923, 9.533, 11.936], [9.079, 9.995, 8.772], [3.467, 5.588, 7.647], [7.79, 6.24, 5.447], [2.524, 7.428, 5.822], [0.857, 7.606, 7.76], [3.625, 1.691, 6.898], [9.263, 5.832, 6.03], [7.665, 0.559, 12.406], [4.384, 9.626, 11.303], [9.377, 2.421, 12.414], [1.3, 1.741, 15.478], [5.643, 4.797, 11.272], [1.061, 4.887, 7.996], [2.0, 4.26, 14.618], [0.24, 6.236, 8.39], [2.949, 3.075, 7.385], [9.174, 3.035, 8.126], [0.988, 7.881, 6.157], [6.727, 5.757, 10.61], [2.555, 3.887, 11.37], [4.939, 6.402, 5.499], [7.831, 2.153, 6.069], [0.202, 1.732, 11.74], [0.247, 6.34, 10.032], [4.55, 7.909, 7.579], [4.746, 0.701, 10.866], [6.599, 3.22, 8.126], [0.977, 0.293, 8.041], [2.572, 4.368, 8.259], [7.805, 2.11, 11.982], [0.019, 0.03, 9.29], [0.81, 6.364, 11.58], [7.564, 9.035, 10.614], [10.41, 6.859, 5.437], [5.446, 8.768, 12.167], [3.802, 6.824, 6.614], [7.732, 2.39, 10.38], [9.294, 2.764, 6.503], [7.83, 4.884, 9.788], [5.089, 1.95, 6.231], [6.993, 8.275, 11.912], [2.847, 3.926, 9.776], [7.906, 3.385, 9.104], [1.356, 2.86, 11.73], [3.947, 0.714, 8.132], [6.6, 2.945, 12.765], [9.305, 6.053, 7.654], [10.356, 1.362, 10.192], [6.349, 5.993, 7.609], [2.195, 5.465, 11.69], [5.291, 3.95, 12.586], [7.565, 9.588, 9.103], [6.233, 4.165, 5.672], [2.298, 4.011, 18.588], [6.339, 5.727, 6.002], [6.504, 0.295, 8.877], [4.932, 0.21, 9.284], [1.322, 9.424, 11.698], [2.498, 0.951, 5.987], [7.126, 8.416, 8.084], [6.422, 2.822, 6.54], [9.533, 4.225, 5.777], [7.36, 6.698, 11.77], [5.821, 6.855, 9.828], [3.84, 3.323, 12.184], [4.506, 9.173, 9.724], [5.906, 7.376, 8.314], [1.762, 8.103, 20.163], [8.881, 3.317, 20.096], [10.364, 7.363, 19.998], [8.83, 7.537, 23.847], [5.321, 3.178, 20.208], [1.827, 8.791, 22.262], [8.724, 4.77, 18.697], [1.83, 0.817, 22.457], [3.579, 10.204, 22.746], [5.329, 8.792, 22.264], [8.712, 8.556, 20.145], [0.083, 6.387, 24.27], [3.579, 3.58, 24.217], [8.83, 6.065, 22.461], [0.08, 8.827, 24.219], [5.328, 3.541, 22.261], [7.076, 3.579, 24.217], [7.079, 8.83, 24.222], [3.581, 1.14, 24.271], [10.205, 10.002, 20.617], [1.709, 1.555, 18.106], [8.966, 1.817, 18.741], [3.58, 4.952, 22.746], [0.08, 10.202, 22.749], [6.987, 7.386, 20.426], [3.258, 2.186, 20.385], [0.08, 3.579, 24.215], [7.079, 1.14, 24.276], [1.83, 3.542, 22.261], [7.077, 9.979, 20.614], [0.381, 2.22, 20.294], [3.58, 6.39, 24.273], [5.422, 4.572, 18.763], [8.829, 8.792, 22.264], [5.332, 0.816, 22.457], [10.357, 6.042, 18.108], [3.432, 9.708, 17.195], [5.328, 6.066, 22.458], [9.433, 9.831, 14.919], [7.079, 10.202, 22.751], [5.335, 7.097, 18.202], [1.831, 7.537, 23.844], [7.098, 0.774, 18.896], [6.801, 1.452, 16.919], [1.986, 3.142, 16.597], [8.829, 0.815, 22.462], [10.131, 7.069, 16.412], [5.33, 2.287, 23.844], [3.477, 5.038, 16.71], [8.829, 2.288, 23.846], [5.329, 7.537, 23.847], [7.078, 6.391, 24.271], [3.913, 10.023, 20.556], [5.309, 8.594, 20.108], [7.201, 8.891, 15.968], [0.08, 1.14, 24.271], [1.831, 2.289, 23.844], [5.739, 9.654, 18.432], [8.652, 9.806, 18.484], [3.408, 0.532, 18.726], [7.078, 4.953, 22.746], [5.199, 1.576, 19.049], [0.081, 4.953, 22.745], [3.402, 4.703, 20.617], [7.147, 2.246, 20.359], [0.464, 4.543, 16.885], [3.635, 5.782, 18.615], [1.832, 6.067, 22.454], [0.089, 0.492, 18.844], [3.576, 8.831, 24.216], [8.829, 3.541, 22.262], [5.148, 8.804, 16.586], [6.992, 5.937, 18.996], [0.427, 5.444, 14.624], [1.798, 6.716, 18.54], [10.381, 5.646, 12.707], [5.105, 10.496, 15.296], [0.232, 9.858, 17.139], [5.025, 4.797, 13.944], [1.779, 6.768, 14.602], [9.083, 8.739, 16.712], [1.795, 9.8, 19.284], [3.658, 7.341, 20.151], [3.565, 5.8, 14.891], [4.498, 7.458, 15.345], [1.624, -0.306, 15.519], [0.367, 4.681, 20.512], [0.957, 7.901, 12.11], [3.896, 2.087, 16.815], [1.852, 3.418, 20.289], [7.757, 8.597, 13.307], [8.438, 7.265, 18.277], [7.708, 10.2, 14.29], [7.102, 4.674, 20.657], [0.664, 0.274, 12.395], [5.402, 1.797, 15.73]]}, "run_times": ["melt and quench of 2 cells with the learned potential PET-MAD, 64 runs (168 atoms): 2,907 to 5,144 s each on 4 vCPUs (AMD EPYC).", "r²SCAN relaxation, 128 runs (168 atoms): 144 to 926 s each on 16 vCPUs (AMD EPYC, Intel Xeon).", "HSE06 single point, 4 runs (168 atoms): 432 to 620 s each on 16 vCPUs (AMD EPYC)."]}